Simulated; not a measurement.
{"formula": "ScIn2", "space_group": "Pnma", "property": "Bader charges", "method": {"name": "r²SCAN, with Bader's analysis of the density", "program": "our DFT code", "known_error": "In our tests on over 100 crystals, our DFT code's and VASP's mean charges of an element differed by 0.01 e in the median, and by about 0.3 e at most, in perchlorates, where our DFT code's match a calculation with all the electrons."}, "notes": ["A Bader charge is not an oxidation state: in a salt it's usually smaller, and in an alloy it also counts how the atoms share the space.", "Our own script averages the atoms' charges, and gives any maximum of the density on a bond between two like atoms of a non-metal or metalloid to those atoms.", "Electrons between the atoms, as in an electride, count as an atom's unless the density has a maximum there."], "values": {"mean_charges_e": {"Sc": 1.37, "In": -0.68}, "mean_basin_volumes_Å3": {"Sc": 13.5, "In": 27.7}}, "structure": {"cell": {"a": 6.218, "b": 4.392, "c": 10.079}, "sites": [["Sc", "4c", 0.1298, 0.25, 0.1024], ["In", "4c", 0.1298, 0.25, 0.4283], ["In", "4c", 0.1343, 0.25, 0.7729]], "relaxed_in": "r²SCAN", "starting_structure": "a calculated one from the Alexandria database"}, "ground_state": {"method": "r²SCAN", "program": "our DFT code", "energy_above_hull_meV_per_atom": 53, "magnetic_order": "none"}, "notes_on_the_results": {"notes": ["The remaining notes are on the crystal's structure and ground state.", "The crystal lies 53 meV per atom above another structure of this formula, one from the Materials Project in space group Cmmm."]}, "run_times": {"this_property": ["Our DFT code, r²SCAN single point with Bader charges (12 atoms, 324 k-points): 16 s on 16 vCPUs (Intel Xeon)."]}}